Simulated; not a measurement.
{"formula": "Pb2(CO3)(S2O3)", "space_group": "Pnma", "property": "electric field gradients and quadrupole couplings", "method": {"name": "r²SCAN", "program": "dft", "known_error": "In our tests on 74 crystals, 83 quadrupole couplings of various elements lay typically 10% from the measured ones, and within 25% four times in five, though small ones can be far off."}, "notes": ["The gradients are for atoms at rest. Vzz is the tensor's principal value of largest size. A coupling is the size of eQVzz/h, for the isotope's tabulated quadrupole moment Q (Stone, IAEA, INDC(NDS)-0833, 2021). A site's number counts its element's sites in the structure's order.", "Spin–orbit coupling is left out, which can move the gradients at and beside Pb. In our tests it moved some heavy elements' by next to nothing, and Bi's in Bi₂Se₃ by over half.", "We haven't compared a gradient at Pb with measurement, so the known error doesn't cover it.", "The remaining notes are on the crystal's structure and ground state.", "The gap in r²SCAN is typically 20 to 30% too narrow, by our tests.", "With spin–orbit coupling a gap in r²SCAN is usually too narrow, so it needn't be nearer the real one than the gap without."], "caution": "The crystal's structure or ground state is in some doubt; see the notes after the results.", "structure": {"cell": {"a": 16.372, "b": 8.775, "c": 4.606}, "sites": [["Pb", "8d", 0.1361, 0.0133, 0.0874], ["C", "4c", 0.2121, 0.25, 0.6208], ["S", "4c", 0.0032, 0.25, 0.5751], ["S", "4c", 0.3862, 0.25, 0.0735], ["O", "4c", 0.0612, 0.25, 0.3283], ["O", "4c", 0.1861, 0.25, 0.8863], ["O", "8d", 0.014, 0.1105, 0.7494], ["O", "8d", 0.2248, 0.1213, 0.4962]], "relaxed_in": "r²SCAN", "starting_structure": "a measured one from the Crystallography Open Database"}, "values": {"sites": {"Pb": {"Vzz_1e21_V_per_m2": -17.5, "asymmetry": 0.43}, "C": {"Vzz_1e21_V_per_m2": 2.96, "asymmetry": 0.13}, "S1": {"Vzz_1e21_V_per_m2": -1.19, "asymmetry": 0.63, "isotope": "33S", "quadrupole_coupling_size_MHz": 1.99, "highest_NQR_line_MHz": 1.06}, "S2": {"Vzz_1e21_V_per_m2": 24.3, "asymmetry": 0.04, "isotope": "33S", "quadrupole_coupling_size_MHz": 40.8, "highest_NQR_line_MHz": 20.4}, "O1": {"Vzz_1e21_V_per_m2": 13.3, "asymmetry": 0.12, "Vzz_axis": "towards a neighbouring S", "isotope": "17O", "quadrupole_coupling_size_MHz": 8.22, "highest_NQR_line_MHz": 2.46}, "O2": {"Vzz_1e21_V_per_m2": 11.1, "asymmetry": 0.41, "Vzz_axis": "towards a neighbouring C", "isotope": "17O", "quadrupole_coupling_size_MHz": 6.87, "highest_NQR_line_MHz": 2.0}, "O3": {"Vzz_1e21_V_per_m2": 13.2, "asymmetry": 0.24, "Vzz_axis": "towards a neighbouring S", "isotope": "17O", "quadrupole_coupling_size_MHz": 8.18, "highest_NQR_line_MHz": 2.43}, "O4": {"Vzz_1e21_V_per_m2": -13.6, "asymmetry": 0.77, "Vzz_axis": "at 90° to its shortest bond (to C)", "isotope": "17O", "quadrupole_coupling_size_MHz": 8.42, "highest_NQR_line_MHz": 2.31}}}, "ground_state": {"method": "r²SCAN", "program": "dft", "energy_above_hull_meV_per_atom": 33, "magnetic_order": "none"}, "notes_on_the_results": {"notes": ["By Löwdin's projections, O1's p orbital along the axis of Vzz holds 1.43 electrons, and the two across it 1.77 each on average; O3's p orbital along the axis of Vzz holds 1.43 electrons, and the two across it 1.77 each on average; O4's p orbital along the axis of Vzz holds 1.84 electrons, and the two across it 1.51 each on average. These counts move charge from anions to cations, so they compare only between sites with like neighbours, and to about 0.03 electron. In our tests such counts followed large changes of a gradient, but not always those of about 10%.", "The remaining notes are on the crystal's structure and ground state.", "The ground state's band edges weren't searched for again with spin–orbit coupling, so its gap with that may be too wide."]}, "run_times": {"this_property": ["r²SCAN single point with electric field gradients (44 atoms, 64 k-points): 19 s on 16 vCPUs (AMD EPYC).", "r²SCAN single point (44 atoms, 64 k-points): 31 s on 16 vCPUs (AMD EPYC).", "Together these used 13 vCPU-minutes."]}}